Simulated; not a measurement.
{"material": "amorphous Ge₃₁Se₆₃Te₆", "family": "infrared chalcogenide glasses", "design": {"base": "Se", "second": "Ge", "second_percent": 31, "third": "Te", "third_percent": 6, "fourth": null, "fourth_percent": 0}, "nominal_atomic_percent": {"Ge": 31.0, "Se": 63.0, "Te": 6.0}, "method": "One cell of this glass, which learned potentials quenched from the melt and DFT then relaxed. One cell's values scatter about the glass's. The melts were cooled under a load, which was chosen to bring six trial glasses near their measured densities. So fast a quench leaves more disorder than a real glass has, and the composition may really crystallise or unmix. VASP then calculated the cells in r²SCAN+rVV10 at one k-point, without spin. A cell counts as relaxed if no force is over 0.15 eV/Å. A learned potential proposes how the ions follow a strain or a field, and directions in which it slides are pinned. That can leave one cell's modulus a fifth too high. The moduli are Voigt's averages, an upper bound. Neighbours are counted within 0.4 Å of the sum of their covalent radii but not across four-membered rings, and their means are over the atoms. The mean bond length averages each kind of bond's median. The formation energy is from the elements' crystals and molecules, whose runs had their own cutoff and k-meshes, with no correction. The electrons' responses are plain r²SCAN's. The spectrum is of independent electrons on a finer mesh, with the empty bands raised by HSE06's shift. Tauc's line is fitted where α is 100,000 to 400,000 per cm. The index is at 1550 nm, from that spectrum alone. The index leaves out the defects' absorption, below the Tauc gap or under 0.25 eV in r²SCAN. A nearly gapless cell's index can be a fifth from the others'.", "check_against_measurements": {"summary": "Against measurements on chalcogenide films and glasses, this method's mean error, and its root-mean-square error in a change, were: density 3% low and 4% (32 cases, and 1 with no value); Young's modulus 14% low and 20% (32 cases); index 7% high and 11% (18 cases); dielectric constant κ 4% high and 24% (8 cases, and 2 with no value); Tauc gap 22% low and 29% (27 cases). Over amorphous materials of all sorts, they were 1% high and 2% for 50 bond lengths, and 1% high and 13% for 53 coordination numbers. Between like materials the Tauc gap did no better than predicting no change. There were too few cases to judge dielectric constant κ. No formation energy or thermal conductivity was compared.", "properties": {"density": {"bar": "met", "least_change_taken_as_resolved": "10%"}, "Young's modulus": {"bar": "missed, with an error in a change of 20%, against a bar of 13% and 44% for predicting no change", "least_change_taken_as_resolved": "22%"}, "refractive index": {"bar": "missed, with an error in a change of 11%, against a bar of 3.5% and 22% for predicting no change", "least_change_taken_as_resolved": "13%"}, "mean bond length": {"bar": "missed, with an error in a change of 2.7% among films, against a bar of 2% and 22% for predicting no change", "least_change_taken_as_resolved": "4%"}, "mean coordination number": {"bar": "missed, with an error in a change of 13% (15% among films), against a bar of 10% and 69% for predicting no change", "least_change_taken_as_resolved": "17%"}}, "failed": {"Tauc gap, between like materials": "an error in a change of 29%, against a bar of 9% and 24% for predicting no change"}}, "atoms_in_the_cell": {"Ge": 31, "Se": 63, "Te": 6}, "density_g_per_cm3": 4.368, "youngs_modulus_gpa": 18.429, "mean_coordination": 2.64, "mean_bond_length_angstrom": 2.41, "formation_energy_ev_per_atom": -0.168, "static_dielectric_constant": 10.862, "refractive_index": 2.674, "tauc_gap_ev": 1.547, "bulk_modulus_gpa": 13.966, "shear_modulus_gpa": 7.198, "electronic_dielectric_constant": 6.852, "hse06_gap_between_levels_at_gamma_ev": 1.338, "failures": [], "structure_from_the_learned_potential": {"cubic_cell_side_angstrom": 14.447, "positions_angstrom": {"Ge": [[13.468, 10.998, 5.658], [12.047, 3.75, 6.673], [13.0, 1.558, 0.018], [10.476, 2.978, 2.025], [1.463, 9.248, 0.64], [9.885, 13.579, 0.608], [7.195, 5.5, 3.722], [1.96, 6.945, 14.209], [6.817, 14.305, 6.192], [1.124, 13.9, 5.531], [3.718, 12.966, 11.11], [3.524, 7.009, 7.226], [7.885, 10.808, 5.722], [8.247, 9.399, 10.546], [2.796, 9.581, 11.777], [10.266, 8.105, 12.405], [11.709, 7.093, 0.975], [1.193, 3.369, 13.158], [4.416, 0.659, 3.803], [13.543, 8.949, 3.423], [10.231, 13.179, 11.592], [1.741, 0.506, 1.501], [9.101, 12.785, 3.935], [8.085, 6.845, 0.627], [4.675, 7.628, 1.803], [4.526, 2.337, 11.446], [6.258, 8.07, 7.944], [7.434, 2.414, 9.179], [2.358, 13.349, 8.315], [0.309, 5.488, 6.6], [8.69, 4.043, 6.015]], "Se": [[1.206, 10.62, 13.186], [8.316, 8.849, 7.015], [2.461, 12.104, 6.285], [4.231, 0.264, 12.639], [9.121, 6.025, 13.025], [14.002, 10.315, 1.569], [11.0, 13.328, 2.681], [5.009, 2.164, 2.257], [11.669, 9.905, 4.51], [3.233, 13.123, 1.149], [7.366, 4.763, 1.471], [5.069, 2.678, 9.14], [10.905, 0.779, 10.68], [8.204, 0.418, 8.065], [10.294, 8.175, 10.068], [4.388, 9.236, 7.053], [11.318, 12.444, 13.584], [14.078, 14.077, 0.858], [5.647, 7.31, 3.96], [1.049, 0.736, 7.525], [3.267, 5.771, 1.359], [8.567, 4.387, 8.365], [7.748, 0.284, 4.038], [0.218, 4.543, 8.821], [9.733, 8.043, 1.882], [9.242, 6.02, 4.815], [6.455, 7.869, 10.298], [2.463, 2.624, 0.624], [10.58, 1.441, 14.378], [1.425, 12.649, 10.412], [13.531, 11.192, 7.961], [3.572, 7.489, 12.554], [4.717, 10.996, 11.961], [4.225, 12.781, 3.261], [12.353, 8.316, 13.479], [13.848, 3.846, 5.154], [13.592, 13.124, 4.568], [11.278, 11.615, 10.162], [12.992, 2.82, 8.64], [7.826, 12.871, 11.679], [13.349, 6.716, 2.623], [2.616, 3.733, 11.299], [13.765, 2.139, 12.325], [2.263, 6.84, 9.245], [8.72, 9.814, 12.863], [5.58, 5.867, 7.41], [11.424, 5.976, 7.36], [0.747, 9.422, 5.064], [6.334, 8.338, 0.211], [6.669, 3.508, 4.892], [2.331, 5.968, 5.464], [6.186, 3.495, 12.661], [7.962, 10.774, 3.346], [5.938, 12.053, 6.234], [0.219, 5.564, 13.384], [1.891, 1.131, 3.912], [4.588, 13.554, 9.01], [9.749, 12.229, 6.166], [13.021, 3.315, 1.679], [3.386, 9.631, 2.032], [4.735, 0.999, 6.156], [13.207, 7.301, 6.503], [10.406, 2.417, 5.638]], "Te": [[12.371, 13.488, 8.836], [8.234, 2.263, 11.666], [7.449, 13.739, 0.358], [7.753, 11.648, 9.4], [11.202, 4.696, 14.402], [1.489, 9.253, 9.525]]}}, "structure_relaxed_by_dft": {"cubic_cell_side_angstrom": 14.484, "positions_angstrom": {"Ge": [[13.491, 11.072, 5.67], [12.053, 3.755, 6.667], [12.963, 1.6, 0.007], [10.448, 3.03, 2.004], [1.488, 9.192, 0.65], [9.867, 13.616, 0.615], [7.221, 5.511, 3.722], [2.009, 6.919, 14.21], [6.852, 14.332, 6.212], [1.127, 13.936, 5.538], [3.755, 12.991, 11.118], [3.512, 7.037, 7.306], [7.94, 10.841, 5.789], [8.365, 9.387, 10.533], [2.791, 9.603, 11.795], [10.366, 8.121, 12.418], [11.751, 7.123, 0.996], [1.193, 3.338, 13.162], [4.443, 0.677, 3.786], [13.563, 8.952, 3.469], [10.208, 13.213, 11.576], [1.689, 0.543, 1.531], [9.135, 12.806, 3.937], [8.123, 6.915, 0.629], [4.721, 7.62, 1.799], [4.579, 2.338, 11.491], [6.281, 8.088, 8.014], [7.472, 2.428, 9.208], [2.371, 13.371, 8.329], [0.284, 5.505, 6.679], [8.732, 4.064, 6.01]], "Se": [[1.21, 10.599, 13.244], [8.346, 8.875, 7.085], [2.504, 12.16, 6.264], [4.324, 0.235, 12.649], [9.159, 6.061, 13.078], [14.048, 10.262, 1.573], [11.03, 13.338, 2.669], [5.042, 2.186, 2.247], [11.688, 9.952, 4.523], [3.242, 13.25, 1.113], [7.365, 4.827, 1.445], [5.112, 2.67, 9.177], [10.796, 0.814, 10.697], [8.257, 0.453, 8.078], [10.425, 8.138, 10.088], [4.376, 9.278, 7.21], [11.323, 12.552, 13.592], [14.078, 14.15, 0.832], [5.604, 7.267, 3.985], [1.046, 0.716, 7.546], [3.363, 5.736, 1.273], [8.613, 4.403, 8.368], [7.729, 0.234, 4.009], [0.058, 4.62, 8.917], [9.774, 8.129, 1.86], [9.288, 6.043, 4.79], [6.585, 7.814, 10.349], [2.438, 2.62, 0.603], [10.553, 1.465, 14.414], [1.455, 12.67, 10.439], [13.626, 11.302, 7.973], [3.623, 7.535, 12.576], [4.72, 11.001, 11.964], [4.148, 12.841, 3.231], [12.436, 8.322, 13.522], [13.902, 3.862, 5.199], [13.656, 13.169, 4.518], [11.324, 11.657, 10.194], [12.911, 2.848, 8.668], [7.817, 12.798, 11.683], [13.336, 6.699, 2.702], [2.597, 3.638, 11.277], [13.766, 2.165, 12.345], [2.196, 6.831, 9.303], [8.832, 9.85, 12.85], [5.592, 5.903, 7.406], [11.431, 5.976, 7.395], [0.734, 9.471, 5.102], [6.371, 8.429, 0.245], [6.724, 3.501, 4.876], [2.308, 6.026, 5.531], [6.209, 3.538, 12.684], [7.998, 10.767, 3.404], [5.988, 12.073, 6.306], [0.254, 5.559, 13.388], [1.898, 1.16, 3.931], [4.61, 13.59, 9.013], [9.803, 12.293, 6.182], [13.031, 3.353, 1.657], [3.357, 9.55, 2.125], [4.751, 0.973, 6.141], [13.195, 7.296, 6.508], [10.427, 2.412, 5.594]], "Te": [[12.427, 13.548, 8.84], [8.273, 2.257, 11.686], [7.441, 13.822, 0.494], [7.724, 11.622, 9.423], [11.231, 4.749, 14.429], [1.447, 9.25, 9.576]]}}, "run_times": ["melt and quench on a learned NEP in LAMMPS, and an anneal on PET-MAD-S 1.6, 6 runs (100 atoms): 1,146 to 5,193 s each on 4 vCPUs (AMD EPYC, Intel Xeon).", "r²SCAN+rVV10 relaxation in VASP, 6 runs (100 atoms): 609 to 1,666 s each on 16 vCPUs (AMD EPYC, Intel Xeon).", "r²SCAN response to a field in VASP, 4 runs (100 atoms): 1,063 to 2,547 s each on 16 vCPUs (AMD EPYC, Intel Xeon).", "r²SCAN+rVV10 force constants in VASP, 4 runs (100 atoms): 454 to 828 s each on 16 vCPUs (AMD EPYC, Intel Xeon).", "r²SCAN+rVV10 elastic constants in VASP, 6 runs (100 atoms): 857 to 1,342 s each on 16 vCPUs (AMD EPYC).", "HSE06 levels in VASP, 4 runs (100 atoms): 148 to 234 s each on 16 vCPUs (AMD EPYC, Intel Xeon).", "r²SCAN optical spectrum in VASP, 4 runs (100 atoms): 426 to 684 s each on 16 vCPUs (AMD EPYC, Intel Xeon)."]}